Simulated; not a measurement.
{"material": "amorphous SiO₂/largely crystalline HfO₂ with an oxide layer of 75% Sn and 25% Mg", "family": "dipole layers between amorphous silica and largely crystalline hafnia", "design": {"dopant": "Sn", "codopant": "Mg", "share": 25}, "added_cations_1e14_per_cm2": {"Mg": 1.81, "Sn": 5.44}, "method": "Learned potentials made this structure. NEP89 quenched the two films, and PET-MAD relaxed them, and then, with every mass set to 25 u, melted the middle of the stack at 5000 K, held it at 3200 K for 4.5 ps, cooled it to 1400 K in 9 ps and then to 100 K, and relaxed it. r²SCAN at 500 eV (PAW, Γ point, dipole correction) then relaxed it for up to 12 steps, towards 0.12 eV/Å. Atoms tagged 0 stayed where the potentials put them, and those tagged 2 moved as one body. The undoped stacks' and crystalline oxides' values were calculated beforehand in the DFT code, with the same PAW files. A threshold shift is the vacuum step of a blank, which is the same stack with a layer of HfO₂, less this stack's.", "check_against_measurements": "This method missed its check: for six elements, differences between mean shifts were 0.32 V off, where 0.25 was allowed and predicting no change gives 0.44. That supports a large change's direction, and not its size. The other quantities are unchecked. No measured shift was compared for Sn.", "limits": "There is no silicon channel, gate metal or fixed charge, and the layer was put at the interface by hand. The potentials have no explicit long-range electrostatics. PET-MAD's energies favour large dipoles more than r²SCAN's do, so it probably exaggerates differences between layers. The slab's free faces can set its gap. The melt's height is fixed by an assumed volume for each oxide, which the added thickness mostly repeats.", "note": "This is one small glass. Its step scatters from glass to glass by 0.6 to 1.2 V, depending on the layer, so only the mean of many is a prediction. A state's shares are as the DFT code divides it among the atoms, and another division would give other shares.", "zero_of_the_shifts": "The blank only adds HfO₂ to HfO₂, which should shift nothing, yet its vacuum step lies 0.26 ± 0.05 V from that of the stack with no layer, for an unknown cause. So the zero of these shifts is unsure by about that much, and those from the blank were mostly more negative than the measured ones. This layer's mean shift is negative from the blank and positive from the stack with no layer, so the calculation doesn't show which way it moves a threshold.", "threshold_shift_of_all_cells_V": {"mean": -0.098, "standard_error": 0.077, "cells": 116, "mean_from_the_stack_with_no_layer": 0.179}, "r2SCAN": {"vacuum_step_hafnia_less_silica_eV": -1.56, "slab_gap_eV": 0.777, "highest_filled_state_shares": {"O": 0.96, "Si": 0.02, "Hf": 0.0, "Sn": 0.01, "Mg": 0.01}, "lowest_empty_state_shares": {"O": 0.51, "Si": 0.01, "Hf": 0.03, "Sn": 0.45, "Mg": 0.0}, "threshold_shift_V": 1.013, "largest_force_left_eV_per_angstrom": 3.637, "dopants": {"Mg": {"effective_coordination_number": 4.12, "oxygen_bond_angstrom": 1.969, "share_of_its_oxygens_on_Si": 0.88, "share_of_its_oxygens_on_Hf": 0.25}, "Sn": {"effective_coordination_number": 4.77, "oxygen_bond_angstrom": 2.024, "share_of_its_oxygens_on_Si": 0.52, "share_of_its_oxygens_on_Hf": 0.48}}, "Si_O_Si_bridges": 37, "oxygens_on_one_Si": 22, "O_O_bonds": 0}, "structure_from_the_learned_potentials": {"cell_angstrom": [10.5, 10.5, 29.0], "elements": "O O Si Si O O O O O Si O O O Si Si Si O O Si O Si O O Si O Si O Si O O O O O O O Si Si O Si O Si Si Si O O O Si Si O Si O O O O Si O O Si O O O O O O Si O O O O O Si O Hf O O O O Hf Hf Hf O O O O O Hf O Hf O Hf O O O O Hf Hf O O Hf O O O Hf Hf Hf O O O O Hf O O Hf O O Hf Hf O O O O O O O O Hf O Hf O O O O Hf O O O Hf Hf O Hf O O Hf O O O O O Sn Sn O O O O O O Sn Sn Sn O O O Mg Sn O Mg", "tags": "0101110001010011111010110011101101100000001000010100000110111011010100112212122211112121211122221212111212221122211211221221111211121221222112121111111111111111111111", "positions_angstrom": [[4.548, 9.423, 6.237], [9.767, 3.48, 9.324], [1.286, 8.733, 8.846], [0.795, 2.877, 9.521], [3.637, 8.839, 18.153], [3.228, 9.805, 12.651], [8.358, 1.677, 8.407], [8.595, 7.397, 7.701], [8.01, 4.345, 7.512], [4.726, 6.99, 10.25], [7.079, 8.586, 5.748], [0.934, 9.581, 10.214], [4.397, 6.359, 8.624], [4.321, 5.8, 7.128], [5.202, 5.566, 16.786], [4.333, 9.92, 11.477], [8.964, 8.758, 9.852], [8.959, 6.08, 9.994], [9.069, 5.407, 11.469], [0.946, 1.65, 8.389], [9.366, 7.364, 9.136], [2.76, 8.645, 8.159], [6.033, 1.394, 9.654], [3.741, 1.793, 16.24], [8.089, 6.135, 5.521], [7.242, 4.876, 6.168], [6.155, 6.846, 16.786], [4.48, 1.934, 9.734], [9.428, 0.379, 19.55], [6.336, 0.711, 5.265], [5.972, 6.174, 10.715], [3.383, 6.285, 11.056], [6.229, 2.314, 7.305], [4.711, 5.1, 15.385], [3.912, 5.706, 17.87], [0.662, 1.818, 6.778], [0.393, 9.435, 6.171], [3.767, 2.085, 8.239], [6.037, 2.273, 5.707], [2.039, 2.406, 6.203], [8.977, 3.139, 7.976], [6.831, 1.205, 8.305], [9.875, 9.697, 10.838], [0.237, 0.528, 5.872], [6.647, 10.227, 7.684], [4.456, 2.57, 5.566], [3.451, 2.866, 6.822], [6.533, 9.916, 13.6], [1.895, 8.942, 5.73], [3.53, 5.999, 12.724], [9.952, 2.892, 6.694], [6.951, 3.549, 5.196], [3.434, 4.455, 7.104], [9.718, 8.455, 5.578], [8.378, 7.651, 6.113], [3.842, 0.688, 10.558], [0.978, 2.343, 11.033], [3.227, 8.516, 6.585], [9.877, 8.936, 12.273], [8.076, 4.124, 11.538], [5.378, 9.69, 14.723], [3.613, 6.975, 6.257], [3.024, 0.329, 16.147], [6.33, 2.419, 12.178], [6.135, 9.835, 6.187], [1.727, 4.073, 9.129], [0.512, 7.299, 9.023], [7.544, 8.654, 13.578], [0.296, 9.447, 7.785], [5.799, 5.492, 6.561], [8.974, 7.972, 13.218], [3.892, 7.329, 13.504], [1.533, 0.157, 22.275], [5.368, 8.911, 21.796], [6.78, 1.701, 18.214], [0.165, 0.161, 23.748], [3.964, 3.62, 19.607], [9.37, 1.907, 23.375], [1.532, 7.157, 22.274], [9.37, 8.905, 23.378], [2.298, 5.126, 13.388], [4.666, 4.795, 12.811], [3.971, 7.073, 19.94], [9.671, 7.537, 17.078], [5.413, 7.16, 23.754], [7.703, 7.215, 18.038], [8.225, 0.157, 23.803], [5.175, 5.289, 19.694], [2.645, 1.907, 21.991], [2.394, 3.785, 18.306], [6.592, 6.881, 19.828], [8.517, 5.397, 17.723], [0.166, 7.16, 23.748], [8.225, 3.658, 23.802], [4.118, 8.906, 23.379], [6.782, 7.157, 22.28], [5.974, 4.501, 17.799], [0.118, 5.413, 21.79], [2.647, 0.15, 18.3], [7.893, 1.907, 21.991], [9.837, 7.739, 14.559], [9.198, 3.128, 19.19], [7.816, 3.487, 17.908], [1.533, 3.657, 22.274], [5.084, 8.89, 19.643], [8.224, 7.156, 23.804], [5.414, 0.159, 23.752], [7.894, 5.408, 21.991], [1.394, 0.138, 20.127], [5.306, 1.896, 19.625], [7.896, 8.906, 21.992], [5.414, 3.659, 23.754], [4.117, 5.406, 23.38], [8.585, 2.781, 16.265], [1.402, 3.59, 20.13], [4.118, 1.906, 23.381], [7.799, 10.438, 18.45], [6.411, 9.011, 18.148], [0.118, 8.911, 21.791], [5.367, 5.412, 21.796], [1.284, 7.455, 20.047], [0.165, 3.658, 23.746], [2.972, 3.658, 23.802], [8.681, 8.562, 19.21], [1.441, 1.921, 18.151], [0.157, 2.016, 19.723], [4.144, 1.677, 17.85], [6.782, 0.156, 22.28], [6.524, 0.128, 20.201], [7.612, 0.71, 13.814], [6.487, 3.654, 20.155], [2.973, 0.157, 23.802], [2.484, 7.203, 18.486], [0.118, 1.912, 21.789], [2.646, 8.907, 21.988], [9.123, 0.612, 11.034], [9.369, 5.407, 23.376], [6.781, 3.658, 22.28], [5.366, 1.912, 21.796], [8.152, 2.085, 12.061], [2.042, 8.274, 15.596], [2.972, 7.157, 23.801], [0.016, 9.069, 19.701], [2.645, 5.407, 21.99], [9.622, 2.518, 13.515], [8.71, 10.321, 16.655], [2.851, 3.211, 16.341], [1.39, 5.503, 17.866], [9.096, 1.244, 15.145], [3.477, 9.068, 14.471], [8.631, 6.544, 12.547], [4.788, 2.176, 15.09], [4.51, 8.583, 10.47], [4.044, 0.187, 19.822], [0.059, 4.94, 11.871], [0.261, 0.206, 15.012], [3.754, 3.736, 14.301], [10.194, 5.65, 16.3], [0.887, 3.383, 12.727], [4.505, 3.435, 10.29], [5.822, 10.091, 12.143], [2.307, 2.495, 13.713], [5.999, 4.256, 11.457], [0.124, 8.978, 15.956], [1.08, 9.198, 17.941], [3.275, 4.79, 9.706]]}, "structure_after_r2SCAN": {"cell_angstrom": [10.5, 10.5, 29.0], "elements": "O O Si Si O O O O O Si O O O Si Si Si O O Si O Si O O Si O Si O Si O O O O O O O Si Si O Si O Si Si Si O O O Si Si O Si O O O O Si O O Si O O O O O O Si O O O O O Si O Hf O O O O Hf Hf Hf O O O O O Hf O Hf O Hf O O O O Hf Hf O O Hf O O O Hf Hf Hf O O O O Hf O O Hf O O Hf Hf O O O O O O O O Hf O Hf O O O O Hf O O O Hf Hf O Hf O O Hf O O O O O Sn Sn O O O O O O Sn Sn Sn O O O Mg Sn O Mg", "tags": "0101110001010011111010110011101101100000001000010100000110111011010100112212122211112121211122221212111212221122211211221221111211121221222112121111111111111111111111", "positions_angstrom": [[4.548, 9.423, 6.237], [9.84, 3.528, 9.257], [1.286, 8.733, 8.846], [0.77, 2.773, 9.575], [3.778, 8.797, 17.638], [3.366, 9.637, 12.626], [8.358, 1.677, 8.407], [8.595, 7.397, 7.701], [8.01, 4.345, 7.512], [4.766, 7.057, 10.196], [7.079, 8.586, 5.748], [0.942, 9.54, 10.24], [4.397, 6.359, 8.624], [4.321, 5.8, 7.128], [5.51, 5.295, 16.199], [4.424, 9.91, 11.441], [8.947, 8.666, 9.905], [8.987, 5.998, 9.935], [9.148, 5.21, 11.333], [0.946, 1.65, 8.389], [9.371, 7.317, 9.116], [2.76, 8.645, 8.159], [6.09, 1.405, 9.694], [3.862, 1.527, 15.683], [8.089, 6.135, 5.521], [7.242, 4.876, 6.168], [6.25, 6.727, 16.27], [4.514, 1.961, 9.712], [9.621, 0.296, 18.926], [6.336, 0.711, 5.265], [6.085, 6.321, 10.58], [3.418, 6.414, 11.025], [6.229, 2.314, 7.305], [5.574, 4.268, 14.887], [4.055, 5.388, 17.105], [0.662, 1.818, 6.778], [0.393, 9.435, 6.171], [3.767, 2.085, 8.239], [6.037, 2.273, 5.707], [2.039, 2.406, 6.203], [8.977, 3.139, 7.976], [6.831, 1.205, 8.305], [9.912, 9.522, 10.907], [0.237, 0.528, 5.872], [6.647, 10.227, 7.684], [4.456, 2.57, 5.566], [3.451, 2.866, 6.822], [6.682, 9.756, 13.532], [1.895, 8.942, 5.73], [3.494, 5.916, 12.669], [9.952, 2.892, 6.694], [6.951, 3.549, 5.196], [3.434, 4.455, 7.104], [9.718, 8.455, 5.578], [8.378, 7.651, 6.113], [3.92, 0.75, 10.628], [0.678, 2.082, 11.027], [3.227, 8.516, 6.585], [10.044, 8.551, 12.238], [8.135, 3.913, 11.298], [5.576, 9.399, 14.64], [3.613, 6.975, 6.257], [3.097, 0.06, 15.67], [6.306, 2.658, 12.381], [6.135, 9.835, 6.187], [1.868, 3.892, 9.568], [0.512, 7.299, 9.023], [7.745, 8.512, 13.527], [0.296, 9.447, 7.785], [5.799, 5.492, 6.561], [9.034, 7.637, 13.103], [3.901, 7.101, 13.667], [1.843, -0.025, 21.694], [5.677, 8.729, 21.215], [6.995, 1.599, 17.657], [0.474, -0.021, 23.167], [4.246, 3.455, 18.988], [9.68, 1.724, 22.794], [1.842, 6.975, 21.693], [9.68, 8.723, 22.797], [2.312, 4.95, 13.21], [4.743, 4.895, 12.445], [4.302, 6.899, 19.176], [10.044, 7.476, 16.957], [5.723, 6.978, 23.173], [7.794, 7.109, 17.558], [8.534, -0.026, 23.222], [5.387, 5.113, 19.157], [2.954, 1.725, 21.41], [2.685, 3.508, 17.616], [6.951, 6.594, 19.294], [8.755, 5.24, 16.671], [0.475, 6.978, 23.168], [8.534, 3.475, 23.221], [4.427, 8.723, 22.798], [7.091, 6.975, 21.699], [6.38, 4.531, 17.448], [0.427, 5.231, 21.21], [2.761, 0.076, 17.911], [8.202, 1.725, 21.411], [9.985, 7.262, 14.477], [9.396, 3.26, 18.927], [8.122, 3.373, 17.502], [1.842, 3.475, 21.693], [5.246, 8.817, 19.114], [8.534, 6.974, 23.224], [5.723, -0.023, 23.172], [8.203, 5.226, 21.41], [1.581, -0.021, 19.622], [5.532, 1.771, 19.083], [8.205, 8.724, 21.411], [5.723, 3.477, 23.173], [4.426, 5.224, 22.799], [9.08, 2.329, 16.148], [1.721, 3.423, 19.487], [4.427, 1.724, 22.8], [8.0, 10.312, 17.914], [6.575, 8.843, 17.613], [0.428, 8.729, 21.21], [5.676, 5.23, 21.216], [1.591, 7.329, 19.227], [0.474, 3.476, 23.166], [3.282, 3.476, 23.221], [8.757, 8.488, 18.723], [1.548, 1.761, 17.555], [0.322, 1.958, 19.163], [4.23, 1.55, 17.331], [7.092, -0.026, 21.7], [6.749, -0.031, 19.614], [7.704, 0.6, 13.688], [6.75, 3.448, 19.606], [3.282, -0.026, 23.222], [2.791, 7.034, 17.678], [0.427, 1.73, 21.208], [2.956, 8.725, 21.407], [9.078, 0.374, 11.231], [9.679, 5.225, 22.795], [7.091, 3.475, 21.699], [5.676, 1.73, 21.215], [8.136, 1.97, 12.018], [2.179, 7.894, 15.63], [3.281, 6.975, 23.22], [0.18, 8.871, 19.104], [2.954, 5.225, 21.409], [9.738, 2.457, 13.314], [8.964, 9.954, 16.103], [3.039, 2.919, 15.676], [1.516, 5.207, 16.96], [9.429, 1.026, 14.747], [3.634, 8.955, 14.454], [8.568, 6.239, 12.49], [5.074, 1.551, 14.662], [4.595, 8.66, 10.36], [4.257, 0.082, 19.36], [0.109, 4.83, 11.822], [0.503, -0.1, 14.406], [4.655, 3.131, 13.466], [10.445, 5.908, 15.931], [1.242, 3.338, 12.478], [4.686, 3.481, 10.196], [5.945, 10.076, 12.1], [2.875, 2.332, 12.91], [6.18, 4.441, 11.2], [0.326, 8.914, 15.667], [1.103, 9.493, 17.417], [3.382, 4.834, 9.716]]}, "run_times": ["melt and quench of 2 cells with the learned potential PET-MAD, 64 runs (166 atoms): 2,126 to 6,181 s each on 4 vCPUs (AMD EPYC, Intel Xeon).", "r²SCAN relaxation, 127 runs (166 atoms): 137 to 1,280 s each on 16 vCPUs (AMD EPYC, Intel Xeon).", "HSE06 single point, 4 runs (166 atoms): 487 to 764 s each on 16 vCPUs (AMD EPYC, Intel Xeon)."]}